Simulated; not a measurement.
{"formula": "HfTi4S8", "space_group": "R-3m", "property": "electric field gradients and quadrupole couplings", "method": {"name": "r²SCAN", "program": "dft", "known_error": "In our tests on 74 crystals, none a known magnet or with a U, 83 quadrupole couplings lay typically 10% from the measured ones, but small ones can be far off, and in four salts with nearly degenerate d orbitals Fe's Mössbauer splittings were mostly 1.6 to 3 times too large."}, "notes": ["The gradients are for atoms at rest. Vzz is the tensor's principal value of largest size. A coupling is the size of eQVzz/h, for the isotope's tabulated quadrupole moment Q (Stone, IAEA, INDC(NDS)-0833, 2021). A site's number counts its element's sites in the structure's order.", "Spin–orbit coupling is left out, which can move the gradients at and beside Hf. In our tests it moved some heavy elements' by next to nothing, and Bi's in Bi₂Se₃ by over half.", "The gradients are those of the magnetic state, whose order, uneven filling of the orbitals or slight distortion can give a site a gradient or an asymmetry that the structure's symmetry forbids. Where it makes a site's atoms differ, the largest is given. An NQR line leaves out the hyperfine field of that order, which would split it."], "caution": "Some of these results are doubtful; see the notes after them.", "structure": {"cell": {"a": 6.898, "c": 17.717}, "sites": [["Hf", "3a", 0, 0, 0], ["Ti", "3b", 0, 0, 0.5], ["Ti", "9d", 0.5, 0, 0.5], ["S", "6c", 0, 0, 0.2442], ["S", "18h", 0.1641, 0.8359, 0.5822]], "relaxed_in": "r²SCAN", "starting_structure": "a calculated one from the Alexandria database"}, "values": {"sites": {"Hf": {"Vzz_1e21_V_per_m2": 3.6, "asymmetry": 0.0, "isotope": "177Hf", "quadrupole_coupling_size_MHz": 293, "highest_NQR_line_MHz": 62.8}, "Ti1": {"Vzz_1e21_V_per_m2": -2.1, "asymmetry": 0.0, "Vzz_axis": "along c", "isotope": "49Ti", "quadrupole_coupling_size_MHz": 12.6, "highest_NQR_line_MHz": 2.69}, "Ti2": {"Vzz_1e21_V_per_m2": -1.6, "asymmetry": 0.84, "Vzz_axis": "at 38° to its shortest bond (to S)", "isotope": "49Ti", "quadrupole_coupling_size_MHz": 9.57, "highest_NQR_line_MHz": 1.89}, "S1": {"Vzz_1e21_V_per_m2": -0.97, "asymmetry": 0.0, "isotope": "33S", "quadrupole_coupling_size_MHz": 1.62, "highest_NQR_line_MHz": 0.811}, "S2": {"Vzz_1e21_V_per_m2": -0.52, "asymmetry": 0.71, "isotope": "33S", "quadrupole_coupling_size_MHz": 0.871, "highest_NQR_line_MHz": 0.471}}}, "ground_state": {"method": "r²SCAN", "program": "dft", "energy_above_hull_meV_per_atom": 36, "magnetic_order": "ferrimagnetic", "kind_of_order_is_decided_in_this_method": false}, "notes_on_the_results": {"notes": ["At Hf, S1 and S2, a coarser mesh of k-points may change the gradient by up to a quarter, or by 0.04 × 10²¹ V/m² where it is small.", "Where the asymmetry is near 1, Vzz's sign and axis say little.", "The remaining notes are on the crystal's structure and ground state.", "The magnetic order is undecided, since the lowest states are too close to rank with confidence. DFT often gives a metal weak moments that the real one lacks, so this one's may not be real."]}, "run_times": {"this_property": ["r²SCAN single point with electric field gradients, 2 runs (13 atoms, spin-polarised): 26 s (7×7×7 k-mesh) and 45 s (9×9×9 k-mesh) on 16 vCPUs (AMD EPYC)."]}}